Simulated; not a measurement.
{"formula": "ThCu2Si2", "space_group": "I4/mmm", "property": "optical response and colour of a metal", "method": {"name": "r²SCAN", "program": "dft", "known_error": "In our tests on 21 metals, its reflectance near 633 nm missed the measured one by 4 percentage points in the median, but by 19 to 28 in copper, TiN and AuAl₂, and in an earlier test by 38 in VN."}, "notes": ["The spectrum is that of independent particles, without local fields or spin–orbit coupling. The free electrons' damping isn't calculated, but taken as 0.1 eV. The transitions between bands are smeared by 0.1 eV, and their lifetimes, which would smooth peaks and dips, are left out.", "A reflectance is a flat surface's at normal incidence, and the colour is that of its mirror reflection in daylight. They and ε are means over polarisations. The film is free-standing and has that mean ε, and the sunlight is AM1.5G. The sphere is far smaller than the wavelength, and a value for a range is a mean over photon energy. The dip is the lowest clear local minimum from 390 to 750 nm, and its place is only rough.", "r²SCAN puts the filled d bands of Cu too high, so any transitions from them begin too low, in a true metal by some tenths of an eV.", "The lowest plasmon is taken as the first energy at which ε₁ rises through zero with an ε₂ under 2, or under 5 if that zero is sharp. The strongest peak of energy loss can lie far higher. Over 8 eV ε₁ often grazes zero, so the plasmon can be many eV wide, and another zero could have counted. Its energy hasn't been tested against measurement."], "caution": "The crystal's structure or ground state is in some doubt; see the notes after the results.", "structure": {"cell": {"a": 4.118, "c": 9.747}, "sites": [["Th", "2a", 0, 0, 0], ["Cu", "4d", 0, 0.5, 0.25], ["Si", "4e", 0, 0, 0.3773]], "relaxed_in": "r²SCAN", "starting_structure": "a calculated one from the Materials Project"}, "values": {"unscreened_plasma_energy_of_free_electrons_eV": 3.72, "least_unscreened_plasma_energy_over_polarisations_eV": 3.16, "polarisation_of_plasmon_and_onset": "across c", "lowest_plasmon_eV": 15.92, "interband_onset_eV": null, "reflectance_percent": {"450 nm": 53, "550 nm": 51, "633 nm": 49, "650 nm": 49}, "permittivity_at_633_nm": {"ε1": 6.8, "ε2": 20}, "dip_in_reflectance": {"wavelength_nm": 690, "reflectance_percent": 49}, "interband_ε2": {"0.5 eV": 41, "0.75 eV": 29, "1 eV": 28, "1.25 eV": 25, "1.5 eV": 23, "2 eV": 19, "3 eV": 20, "5 eV": 8.7}, "colour_CIELAB": {"L*": 77, "a*": -1, "b*": -2, "C*": 2}, "sunlight_absorbed_by_an_opaque_piece_percent": 46, "daylight_through_a_10_nm_film_percent": 21, "width_of_hyperbolic_range_eV": 0.0, "absorption_of_a_small_sphere_in_water_um2_per_um3": {"400 to 700 nm": 11, "700 to 1350 nm": 5.5}, "mean_interband_ε2_from_800_to_2500_nm": 28}, "ground_state": {"method": "r²SCAN", "program": "dft", "energy_above_hull_meV_per_atom": 0, "magnetic_order": "none"}, "notes_on_the_results": {"notes": ["The free electrons' plasma energy is 3.72 eV (4.0 across c and 3.2 along c). The plasmon is given for light polarised across c, where the crystal conducts best. That polarisation's ε₁ first rises through zero at 0.95 eV, but with an ε₂ of 23 that is too damped to count as a plasmon. The lowest zero that is sharp, or has little loss, is the plasmon at 15.92 eV.", "Up to 8 eV, the mean ε₂ of the transitions between bands has a local peak of 11 at 6.1 eV. For light polarised across c, the ε₂ of the transitions between bands is already over 1 at 0.3 eV, the lowest energy that is looked at, so no onset is given. A clear window, in which it stays under 1 just above the plasmon, is looked for only where the plasmon lies under 5 eV.", "At 633 nm, by axis, ε is 10 + 16i across c and −0.20 + 26i along c. Depending on the polarisation, it reflects 45% across c and 58% along c, a contrast of 13 points.", "The absorption of a small sphere of it in water has no strong, clear peak between 0.5 and 5 eV, but rises to 50 μm² per μm³ by 5 eV. The sphere's plasmon needs ε₁ near −3.5 and a small ε₂.", "From 1.96 eV to 3.07 eV, ε₁ is negative for one polarisation and positive for another, and that is the widest of several such stretches. But to count as hyperbolic it has to be larger in size than ε₂ in both, and no such range is 0.05 eV wide. Within that stretch it comes nearest at 2.64 eV, where ε is 5.2 + 23i across c and −2.7 + 17i along c.", "The remaining notes are on the crystal's structure and ground state.", "Learned potentials relaxed some other structures of this formula and put them higher, and DFT didn't calculate them, so one may still be lower."]}, "run_times": {"this_property": ["r²SCAN single point with independent-particle optics (5 atoms, 864 k-points, 38 empty bands): 3.1 min on 4 vCPUs (AMD EPYC)."]}}